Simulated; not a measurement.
{"formula": "YMgIr", "space_group": "Pnma", "property": "electric field gradients and quadrupole couplings", "method": {"name": "r²SCAN", "program": "dft", "known_error": "These runs use's own PAW data, which differ from the ground state's."}, "notes": ["The gradients are for atoms at rest. Vzz is the tensor's principal value of largest size. A coupling is the size of eQVzz/h, for the isotope's tabulated quadrupole moment Q (Stone, IAEA, INDC(NDS)-0833, 2021).", "Spin–orbit coupling is left out, which can move the gradients at and beside Ir. In our tests it moved some heavy elements' by next to nothing, and Bi's in Bi₂Se₃ by over half."], "caution": "Some of these results are doubtful; see the notes after them.", "values": {"sites": {"Y": {"Vzz_1e21_V_per_m2": 3.57, "asymmetry": 0.09}, "Mg": {"Vzz_1e21_V_per_m2": -0.72, "asymmetry": 0.17, "isotope": "25Mg", "quadrupole_coupling_size_MHz": 3.45, "highest_NQR_line_MHz": 1.03}, "Ir": {"Vzz_1e21_V_per_m2": -12.5, "asymmetry": 0.33, "Vzz_axis": "towards a neighbouring Mg", "isotope": "191Ir", "quadrupole_coupling_size_MHz": 247, "highest_NQR_line_MHz": 126}}}, "structure": {"cell": {"a": 7.05, "b": 4.108, "c": 8.47}, "sites": [["Y", "4c", 0.0375, 0.25, 0.1743], ["Mg", "4c", 0.1353, 0.25, 0.5581], ["Ir", "4c", 0.2529, 0.25, 0.8701]], "relaxed_in": "r²SCAN", "starting_structure": "a calculated one from the Open Quantum Materials Database"}, "ground_state": {"method": "r²SCAN", "program": "dft", "energy_above_hull_meV_per_atom": 0, "magnetic_order": "none"}, "notes_on_the_results": {"notes": ["By Löwdin's projections in the DFT code, Ir's d orbitals hold 8.49 electrons, and dxy + dx²−y² − (dxz + dyz)/2 − dz² is −0.05, with z along the axis of Vzz. These counts move charge from anions to cations, so they compare only between sites with like neighbours, and to about 0.03 electron. A positive imbalance makes Vzz more positive, but uneven p orbitals, which aren't counted, often outweigh it.", "The gradient at Ir is less sure than the known error says.", "At Y and Mg, a coarser mesh of k-points may change the gradient by up to a quarter, or by 0.04 × 10²¹ V/m² where it is small."]}, "run_times": {"this_property": ["r²SCAN single point with electric field gradients (12 atoms, 840 k-points): 1.9 min on 4 vCPUs (Intel Xeon).", "r²SCAN single point with electric field gradients on a coarser k-mesh as a check (12 atoms, 360 k-points): 29 s on 4 vCPUs (Intel Xeon).", "r²SCAN single point (12 atoms, 360 k-points): 13 s on 16 vCPUs (AMD EPYC).", "Together these used 13 vCPU-minutes."]}}